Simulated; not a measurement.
{"formula": "V14WAl", "space_group": "Cmmm", "property": "electric field gradients and quadrupole couplings", "method": {"name": "r²SCAN", "program": "dft", "known_error": "In our tests on 74 crystals, none a known magnet or with a U, 83 quadrupole couplings lay typically 10% from the measured ones, but small ones can be far off, and in four salts with nearly degenerate d orbitals Fe's Mössbauer splittings were mostly 1.6 to 3 times too large."}, "notes": ["The gradients are for atoms at rest. Vzz is the tensor's principal value of largest size. A coupling is the size of eQVzz/h, for the isotope's tabulated quadrupole moment Q (Stone, IAEA, INDC(NDS)-0833, 2021). A site's number counts its element's sites in the structure's order.", "Spin–orbit coupling is left out, which can move the gradients at and beside W. In our tests it moved some heavy elements' by next to nothing, and Bi's in Bi₂Se₃ by over half.", "We haven't compared a gradient at W with measurement, so the known error doesn't cover it."], "caution": "Some of these results are doubtful; see the notes after them.", "structure": {"cell": {"a": 6.025, "b": 8.682, "c": 8.371}, "sites": [["V", "2a", 0, 0, 0], ["V", "2b", 0.5, 0, 0], ["V", "4e", 0.25, 0.25, 0], ["V", "4f", 0.25, 0.25, 0.5], ["V", "8n", 0, 0.2447, 0.248], ["V", "8o", 0.259, 0, 0.2416], ["W", "2c", 0.5, 0, 0.5], ["Al", "2d", 0, 0, 0.5]], "relaxed_in": "r²SCAN", "starting_structure": "a calculated one from the Alexandria database"}, "values": {"sites": {"V1": {"Vzz_1e21_V_per_m2": -0.46, "asymmetry": 0.62, "isotope": "51V", "quadrupole_coupling_size_MHz": 0.58, "highest_NQR_line_MHz": 0.119}, "V2": {"Vzz_1e21_V_per_m2": -0.95, "asymmetry": 0.87, "isotope": "51V", "quadrupole_coupling_size_MHz": 1.2, "highest_NQR_line_MHz": 0.235}, "V3": {"Vzz_1e21_V_per_m2": -1.13, "asymmetry": 0.3, "isotope": "51V", "quadrupole_coupling_size_MHz": 1.42, "highest_NQR_line_MHz": 0.301}, "V4": {"Vzz_1e21_V_per_m2": 2.44, "asymmetry": 0.61, "isotope": "51V", "quadrupole_coupling_size_MHz": 3.06, "highest_NQR_line_MHz": 0.631}, "V5": {"Vzz_1e21_V_per_m2": 1.88, "asymmetry": 0.57, "isotope": "51V", "quadrupole_coupling_size_MHz": 2.37, "highest_NQR_line_MHz": 0.49}, "V6": {"Vzz_1e21_V_per_m2": 1.64, "asymmetry": 0.74, "isotope": "51V", "quadrupole_coupling_size_MHz": 2.07, "highest_NQR_line_MHz": 0.416}, "W": {"Vzz_1e21_V_per_m2": 14.6, "asymmetry": 0.45}, "Al": {"Vzz_1e21_V_per_m2": -0.47, "asymmetry": 0.01, "Vzz_axis": "at 27° to its shortest bond (to V)", "isotope": "27Al", "quadrupole_coupling_size_MHz": 1.68, "highest_NQR_line_MHz": 0.505}}}, "ground_state": {"method": "r²SCAN", "program": "dft", "energy_above_hull_meV_per_atom": 26, "magnetic_order": "antiferromagnetic"}, "notes_on_the_results": {"notes": ["By Löwdin's projections, Al's p orbital along the axis of Vzz holds 0.99 electrons, and the two across it 0.95 each on average. These counts move charge from anions to cations, so they compare only between sites with like neighbours, and to about 0.03 electron. In our tests an imbalance of under 0.2 electron followed the gradient poorly.", "At V1, V2, V3, V4, V5, V6 and W, a coarser mesh of k-points may change the gradient by up to a quarter, or by 0.04 × 10²¹ V/m² where it is small.", "The gradients are those of the magnetic state, whose order, uneven filling of the orbitals or slight distortion can give a site a gradient or an asymmetry that the structure's symmetry forbids. Where it makes a site's atoms differ, the largest is given. Vzz runs from −1.13 to −0.90 at V3, from −2.32 to +2.44 at V4, from +1.63 to +1.88 at V5 and from +1.39 to +1.64 at V6. An NQR line leaves out the hyperfine field of that order, which would split it.", "Where the asymmetry is near 1, Vzz's sign and axis say little.", "The remaining notes are on the crystal's structure and ground state.", "DFT often gives a metal weak moments that the real one lacks, so this one's may not be real.", "In its magnetic order, a distortion strains the crystal by up to 0.4% and shifts atoms by up to 0.04 Å, which is averaged out in the structure that is given."]}, "run_times": {"this_property": ["r²SCAN single point with electric field gradients, 2 runs (32 atoms, spin-polarised): 13 min (128 k-points) and 27 min (240 k-points) on 16 vCPUs (AMD EPYC).", "r²SCAN single point (32 atoms, 480 k-points, spin-polarised): 75 min on 16 vCPUs (AMD EPYC).", "Together these used 31 vCPU-hours."]}}